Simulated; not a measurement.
{"formula": "CuTi5S10", "space_group": "P-1", "property": "orbital make-up of the electronic states", "method": {"name": "r²SCAN, with Löwdin's projections of the states", "program": "our DFT code", "known_error": "In our tests on 61 crystals, our DFT code and VASP agreed within 0.05 eV on a centre and 1 point on a share nine times in ten, but another choice of orbitals often changes a share by 10 to 60% of itself, and typically moves a centre by 0.1 eV, or by 0.3 for an early metal's d and 0.7 for a metal's p."}, "notes": ["Our DFT code projects the states on free atoms' orbitals, made orthogonal by Löwdin's method, and our own script averages over energy, so counts and shares are approximate.", "A shell's centre is the mean energy of the middle 80% of its filled states, over all its element's atoms, and its marks are the means around their 10% and 90% points. Its count includes its share of the bonds, so a formally empty shell has one too.", "Energies are from the Fermi level, and states are counted down to −12 eV, or −17 for Ti 3d and S 3p. A shell may have gaps between its marks, so its centre is a mean and needn't be a level. Weight in a distant band can pull a mark far out, and the centre too.", "Densities of states are of both spins, and are converged to about 5%, except beside narrow peaks and in dips. Those at the Fermi level are averaged over about 0.1 eV, so beside a steep edge they take in its tail.", "The rest of the states lies in shells that aren't named, such as most elements' outer s, or in no orbital, as between the atoms. Most metals' empty p shells aren't projected on, so their neighbours' counts and shares take in part of that weight."], "values": {"filled_shells": {"Cu 3d": {"electrons_per_atom": 9.6, "centre_eV": -2.65, "lower_mark_eV": -4.4, "upper_mark_eV": -1.3}, "Ti 3d": {"electrons_per_atom": 2.7, "centre_eV": -3.62, "lower_mark_eV": null, "upper_mark_eV": -1.2}, "S 3p": {"electrons_per_atom": 4.6, "centre_eV": -3.67, "lower_mark_eV": -5.5, "upper_mark_eV": -1.7}}, "states_at_the_fermi_level_per_eV_per_atom": 0.37, "mean_states_per_eV_per_atom_in_ranges_from_the_fermi_level": {"−1.5 to 0 eV": 0.25, "−0.3 to 0 eV": 0.2, "0 to 0.3 eV": 0.56, "0 to 1.5 eV": 0.91}, "shares_at_the_fermi_level_percent": {"Ti 3d": 76, "S 3p": 16, "Cu 3d": 2, "the rest": 6}, "states_at_the_fermi_level_per_eV_per_atom_of_its_element": {"Cu 3d": 0.14, "Ti 3d": 0.89, "S 3p": 0.095}}, "structure": {"cell": {"a": 5.919, "b": 6.772, "c": 8.305, "alpha": 107.2, "beta": 110.76, "gamma": 90.09}, "sites": [["Cu", "1a", 0, 0, 0], ["Ti", "1e", 0.5, 0.5, 0], ["Ti", "2i", 0.0979, 0.6952, 0.2068], ["Ti", "2i", 0.306, 0.1008, 0.601], ["S", "2i", 0.0152, 0.9549, 0.6967], ["S", "2i", 0.1888, 0.4457, 0.7026], ["S", "2i", 0.2145, 0.3517, 0.0967], ["S", "2i", 0.3816, 0.8445, 0.102], ["S", "2i", 0.4155, 0.7546, 0.4989]], "relaxed_in": "r²SCAN", "starting_structure": "a calculated one from the Materials Project"}, "ground_state": {"method": "r²SCAN", "program": "our DFT code", "energy_above_hull_meV_per_atom": 18, "magnetic_order": "none"}, "notes_on_the_results": {"notes": ["Part of Ti 3d lies far down, among the s bands, which pull its lower mark down to −8.5 eV, so that isn't given as a value.", "Within 1.5 eV of the Fermi level the density of states, per eV and atom and averaged over about 0.1 eV, is highest (1.81) at +1.30 eV. Within 1.5 eV of the Fermi level it is lowest (0.013) at −0.45 eV."]}, "run_times": {"this_property": ["Our DFT code, r²SCAN single point with density of states (16 atoms, 210 k-points, 1,080-point k-mesh for the density of states): 82 s on 16 vCPUs (AMD EPYC)."]}}